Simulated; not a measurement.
{"formula": "Y2RhAu3Al4", "space_group": "P-4m2", "property": "electric field gradients and quadrupole couplings", "method": {"name": "r²SCAN", "program": "dft", "known_error": "These runs use's own PAW data, which differ from the ground state's."}, "notes": ["The gradients are for atoms at rest. Vzz is the tensor's principal value of largest size. A coupling is the size of eQVzz/h, for the isotope's tabulated quadrupole moment Q (Stone, IAEA, INDC(NDS)-0833, 2021). A site's number counts its element's sites in the structure's order.", "Spin–orbit coupling is left out, which can move the gradients at and beside Au. In our tests it moved some heavy elements' by next to nothing, and Bi's in Bi₂Se₃ by over half.", "At Y, Rh, Al1, Al2 and Al3, a coarser mesh of k-points may change the gradient by up to a quarter, or by 0.04 × 10²¹ V/m² where it is small."], "structure": {"cell": {"a": 4.211, "c": 10.647}, "sites": [["Y", "2g", 0, 0.5, 0.2474], ["Rh", "1a", 0, 0, 0], ["Au", "1b", 0.5, 0.5, 0], ["Au", "2g", 0, 0.5, 0.6394], ["Al", "1c", 0.5, 0.5, 0.5], ["Al", "1d", 0, 0, 0.5], ["Al", "2g", 0, 0.5, 0.8727]], "relaxed_in": "r²SCAN", "starting_structure": "a calculated one from the Alexandria database"}, "values": {"sites": {"Y": {"Vzz_1e21_V_per_m2": 3.32, "asymmetry": 0.38}, "Rh": {"Vzz_1e21_V_per_m2": -4.57, "asymmetry": 0.0}, "Au1": {"Vzz_1e21_V_per_m2": 3.28, "asymmetry": 0.0, "Vzz_axis": "along c", "isotope": "197Au", "quadrupole_coupling_size_MHz": 43.4, "highest_NQR_line_MHz": 21.7}, "Au2": {"Vzz_1e21_V_per_m2": 6.08, "asymmetry": 0.43, "Vzz_axis": "along c (towards a neighbouring Al)", "isotope": "197Au", "quadrupole_coupling_size_MHz": 80.4, "highest_NQR_line_MHz": 41.4}, "Al1": {"Vzz_1e21_V_per_m2": -0.47, "asymmetry": 0.0, "isotope": "27Al", "quadrupole_coupling_size_MHz": 1.65, "highest_NQR_line_MHz": 0.496}, "Al2": {"Vzz_1e21_V_per_m2": -0.53, "asymmetry": 0.0, "isotope": "27Al", "quadrupole_coupling_size_MHz": 1.89, "highest_NQR_line_MHz": 0.568}, "Al3": {"Vzz_1e21_V_per_m2": 0.84, "asymmetry": 0.32, "isotope": "27Al", "quadrupole_coupling_size_MHz": 2.97, "highest_NQR_line_MHz": 0.873}}}, "ground_state": {"method": "r²SCAN", "program": "dft", "energy_above_hull_meV_per_atom": 65, "magnetic_order": "none"}, "notes_on_the_results": {"notes": ["By Löwdin's projections in the DFT code, Au1's d orbitals hold 9.53 electrons, and dxy + dx²−y² − (dxz + dyz)/2 − dz² is −0.02, with z along the axis of Vzz; Au2's d orbitals hold 9.53 electrons, and dxy + dx²−y² − (dxz + dyz)/2 − dz² is +0.01, with z along the axis of Vzz. These counts move charge from anions to cations, so they compare only between sites with like neighbours, and to about 0.03 electron. A positive imbalance makes Vzz more positive, but uneven p orbitals, which aren't counted, often outweigh it.", "The gradient at Au1 and Au2 is less sure than the known error says. Those of linear gold(I) were 11 to 38% too small, and those of square-planar gold(III) up to 1.9 mm/s off, most of all where the measured one is near zero."]}, "run_times": {"this_property": ["r²SCAN single point with electric field gradients (10 atoms, 2,250 k-points): 1.8 min on 4 vCPUs (Intel Xeon).", "r²SCAN single point with electric field gradients on a coarser k-mesh as a check (10 atoms, 968 k-points): 2.0 min on 4 vCPUs (Intel Xeon).", "r²SCAN single point (10 atoms, 576 k-points): 35 s on 4 vCPUs (AMD EPYC).", "Together these used 17 vCPU-minutes."]}}